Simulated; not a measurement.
{"capacitor": "A film of tetragonal (P4mm) BaTiO₃ (001), 17 cation planes thick, ending in TiO₂, at the polar bulk's lattice, between Ir-ended IrAl(001) electrodes", "model": "It's a periodic stack at 0 K, which starts as one domain with abrupt, coherent interfaces, though the search may move their outermost anions. One slab of the electrode joins the film's top to the next image's bottom, which shorts the capacitor. The cell's area is 15.7 Å², each plane has 1 of the film's cations, and the electrodes are strained onto it. All but three planes at each face of the film move sideways as one, so in its middle the octahedra can't tilt, nor the film polarise in its plane. Each electrode is centred on the fourfold axis of a simple perovskite's cell, and the stack is held to whatever symmetry it has.", "method": "Plane-wave PAW DFT in VASP 6.6.1 at 520 eV, with 6 irreducible k-points, Gaussian smearing of 0.15 eV and no spin. For each face the learned potential PET-MAD proposed structures, from the registries that keep a simple perovskite's fourfold axis, at one orientation of the electrode. The whole stack's atoms and its third cell vector were then relaxed in r²SCAN+rVV10, with PET-MAD proposing the steps. Every other method is a single point on that structure. A barrier is the distance from the Fermi level to the film's band edge, extrapolated to its outermost cations along the straight line of the electrostatic potential at its middle's atoms, whose slope is the field. In a polar (001) fluorite that line is fitted with a tail from each face, which falls to 31% a plane, so its field is the one that the middle would have without the faces' distortions. r²SCAN+rVV10's edges are those of a crystal that repeats the film's middle, on a Γ-centred mesh and without spin–orbit coupling. Each other method's edges are those, moved by its difference from r²SCAN+rVV10 in the bulk. r²SCAN+rVV10, PBEsol, LDA and RPBE, whose gaps are too small, are each self-consistent in the whole stack, as is TASK, whose gap is wider. The values with HSE06's edges keep r²SCAN+rVV10's potential and Fermi level in the stack. The polarisation is the Berry phase of the crystal that repeats the middle, and the displacement field adds the electrons' response to the film's field, by PBEsol's optical permittivity. A layer's offset is null where it lacks a fifth or more of the bulk's anions. A contact is a pair within 1.2 times the sum of its covalent radii, and isn't a bond where anions lie between two metals.", "known_errors": "These ideal interfaces miss our marks against measured ones, which are rough, oxidised and full of defects. Our 52 barriers with HSE06's edges are a mean of 0.6 eV (28%) off, counting three that we couldn't calculate as wholly wrong, and their changes between electrodes 0.47 eV (94%), with 71% of signs right. In GaN the Fermi level always came out too near the valence band, by up to 1.2 eV. In our own tests, HSE06 in the whole stack differed from its edges alone by a mean of 0.15 eV, and by up to 0.7 (25%). An electrode twice as thick moved two stacks' barriers by up to 0.07 eV (3%), and Quantum ESPRESSO matched VASP's PBEsol barriers to a mean of 0.01 eV (under 1%). The barriers' changes on switching also miss our mark. Eight are a mean of 0.7 eV (130%) from measured ones, which is worse than guessing no change. SrRuO₃'s screening length on BaTiO₃ is 2.1 and 3.4 times two measured ones. An electrode twice as thick moved two stacks' changes by 0.05 eV (14 and 10%). Faces of nearly the same energy can have very different barriers, and the search can miss a lower one. Between HfO₂, Hf₀.₅Zr₀.₅O₂ and ZrO₂ on one electrode, beyond the usual shift between those films, 30% of the barriers differed by over 0.25 eV (14% of their mean), and the worst by 2.5 eV, which can reverse the change on switching. So such a difference may come from the face that was found, and not from the film or electrode.", "numerical_checks": "The relaxation took 9 DFT points, and left a largest force of 0.013 eV/Å. A single point with spin ended with no moment over 0.05 µB. A finer k-mesh moves PBEsol's barriers by up to 0.050 eV (2.8% of its gap), and the voltage across the film from -0.452 to -0.451 V (by 0%).", "doubts": ["The electrode is strained by up to 6.2%.", "Some of these results are doubtful; see the notes after them."], "the_film's_bulk": {"lattice": "stress-free", "atoms_in_its_cell": 5, "that_cell's_r²SCAN+rVV10_edges_A": [3.965, 3.965, 4.061], "angles_deg": [90.0, 90.0, 90.0], "gaps_eV": {"r²SCAN+rVV10": 2.23, "PBEsol": 1.83, "LDA": 1.78, "RPBE": 1.91, "TASK": 2.62, "HSE06": 3.33}, "the_polar_phase's_r²SCAN+rVV10_polarisation_across_the_film_uC_per_cm2": 34.4, "its_PBEsol_optical_permittivity": 5.65}, "the_electrodes": {"crystal": "CsCl-type IrAl", "face": "Ir-ended IrAl(001)", "r²SCAN+rVV10_bulk_a_b_c_A": [2.99, 2.99, 2.99], "principal_strains_to_fit_the_film_percent": [-6.2, -6.2], "atomic_planes": 7, "atoms_in_its_first_plane": {"Ir": 2}}, "on_switching": {"about": "The downward state is the upward one inverted. Each electrode keeps one registry in both polarities, but its bonding can change. The effective screening length is ε₀ times the barrier's change over the displacement field's, and is negative where that bonding outweighs the imperfect screening."}, "polarised_upwards": {"outcome": "It stays polar, with 77% of the bulk's polarisation across its middle.", "between_the_outermost_cation_planes_A": 32.19, "r²SCAN+rVV10_in_the_middle": {"upward_polarisation_of_its_structure_at_no_field_uC_per_cm2": 26.6, "upward_displacement_field_uC_per_cm2": 25.8, "strain_across_the_film_percent": -0.7}, "r²SCAN+rVV10_cation_planes_from_the_bottom": {"height_A": [0.0, 1.97, 4.04, 6.0, 8.07, 10.03, 12.11, 14.06, 16.14, 18.09, 20.17, 22.13, 24.2, 26.16, 28.22, 30.17, 32.19], "cations'_offset_above_their_layer's_anions_A": [0.04, 0.09, 0.11, 0.09, 0.11, 0.09, 0.11, 0.09, 0.11, 0.09, 0.11, 0.09, 0.1, 0.08, 0.09, 0.06, 0.12], "that_offset_in_the_bulk_A": [0.14, 0.13, 0.14, 0.13, 0.14, 0.13, 0.14, 0.13, 0.14, 0.13, 0.14, 0.13, 0.14, 0.13, 0.14, 0.13, 0.14], "states_at_the_Fermi_level_per_eV_and_cation": [0.1, 0.0024, 0.012, 0.00016, 0.0021, 3.5e-05, 0.0017, 6e-05, 0.0068, 0.00025, 0.032, 0.00089, 0.11, 0.0023, 0.23, 0.0069, 0.46], "cations'_mean_Bader_charge_e": [2.16, 1.57, 2.29, 1.56, 2.3, 1.56, 2.3, 1.56, 2.3, 1.56, 2.3, 1.56, 2.29, 1.56, 2.29, 1.56, 2.08]}, "r²SCAN+rVV10_interfaces": {"bottom": {"outermost_cations_to_the_electrode's_first_plane_A": 2.12, "that_plane's_buckling_A": 0.0, "outermost_non-metals'_heights_beyond_those_cations_A": {"O": [0.04, 0.04]}, "contacts_from_the_film_to_the_electrode": [{"pair": "O–Ir", "per_nm2": 12.7, "shortest_and_mean_A": [2.08, 2.08]}, {"pair": "Ti–Ir", "per_nm2": 25.4, "shortest_and_mean_A": [2.9, 2.9]}], "Bader_charge_of_the_electrode's_nearer_half_e_per_nm2": 0.81, "outermost_non-metals'_mean_Bader_charges_e": {"O": -1.17}, "search": "Of 4 structures relaxed on PET-MAD, no other was distinct and low enough to try in DFT."}, "top": {"outermost_cations_to_the_electrode's_first_plane_A": 1.96, "that_plane's_buckling_A": 0.0, "outermost_non-metals'_heights_beyond_those_cations_A": {"O": [-0.12, -0.12]}, "contacts_from_the_film_to_the_electrode": [{"pair": "O–Ir", "per_nm2": 12.7, "shortest_and_mean_A": [2.09, 2.09]}, {"pair": "Ti–Ir", "per_nm2": 25.4, "shortest_and_mean_A": [2.79, 2.79]}], "Bader_charge_of_the_electrode's_nearer_half_e_per_nm2": 0.19, "outermost_non-metals'_mean_Bader_charges_e": {"O": -1.17}, "search": "Of 4 structures relaxed on PET-MAD, no other was distinct and low enough to try in DFT."}}, "r²SCAN+rVV10_structure": {"formula": "Ti9O26Ba8Ir8Al6", "cell_A": [[3.965, 0.0, 0.0], [0.0, 3.965, 0.0], [0.0, 0.0, 45.527]], "atoms_x_y_z_A": "Ir 0.00 1.98 -5.18; Ir 1.98 0.00 -5.18; Al 1.98 1.98 -3.60; Al 0.00 0.00 -3.57; Ir 0.00 1.98 -2.12; Ir 1.98 0.00 -2.12; O 1.98 0.00 -0.04; O 0.00 1.98 -0.04; Ti 1.98 1.98 0.00; O 1.98 1.98 1.88; Ba 0.00 0.00 1.97; O 1.98 0.00 3.93; O 0.00 1.98 3.93; Ti 1.98 1.98 4.04; O 1.98 1.98 5.91; Ba 0.00 0.00 6.00; O 1.98 0.00 7.97; O 0.00 1.98 7.97; Ti 1.98 1.98 8.07; O 1.98 1.98 9.94; Ba 0.00 0.00 10.03; O 1.98 0.00 12.00; O 0.00 1.98 12.00; Ti 1.98 1.98 12.11; O 1.98 1.98 13.97; Ba 0.00 0.00 14.06; O 1.98 0.00 16.03; O 0.00 1.98 16.03; Ti 1.98 1.98 16.14; O 1.98 1.98 18.01; Ba 0.00 0.00 18.09; O 1.98 0.00 20.07; O 0.00 1.98 20.07; Ti 1.98 1.98 20.17; O 1.98 1.98 22.04; Ba 0.00 0.00 22.13; O 1.98 0.00 24.10; O 0.00 1.98 24.10; Ti 1.98 1.98 24.20; O 1.98 1.98 26.08; Ba 0.00 0.00 26.16; O 1.98 0.00 28.12; O 0.00 1.98 28.12; Ti 1.98 1.98 28.22; O 1.98 1.98 30.11; Ba 0.00 0.00 30.17; O 1.98 0.00 32.06; O 0.00 1.98 32.06; Ti 1.98 1.98 32.19; Ir 0.00 1.98 34.15; Ir 1.98 0.00 34.15; Al 0.00 0.00 35.59; Al 1.98 1.98 35.64; Ir 0.00 1.98 37.22; Ir 1.98 0.00 37.22; Al 1.98 1.98 38.78; Al 0.00 0.00 38.78"}}, "notes_on_the_results": {"doubts": ["In this stack, in r²SCAN+rVV10 a band edge at a face is past the Fermi level, so carriers have spilled into the film. "]}, "run_times": ["r²SCAN+rVV10 relaxation of the film's bulk crystal in VASP (5 atoms): 494 s on 32 vCPUs (AMD EPYC).", "r²SCAN+rVV10, PBEsol, LDA, RPBE, TASK band edges of the film's bulk crystal in VASP (5 atoms): 51 s on 32 vCPUs (AMD EPYC).", "HSE06 band edges of the film's bulk crystal in VASP (5 atoms): 881 s on 32 vCPUs (AMD EPYC).", "r²SCAN+rVV10 Berry phases and PBEsol optical permittivity of the film's bulk crystal in VASP (5 atoms): 1,003 s on 32 vCPUs (AMD EPYC).", "r²SCAN+rVV10 relaxation of an electrode's bulk crystal in VASP (2 atoms): 121 s on 16 vCPUs (AMD EPYC).", "search for an interface's structure with the learned potential PET-MAD, 2 runs (32 atoms): 23 to 25 s each on 8 vCPUs (AMD EPYC).", "first relaxation of a capacitor with the learned potential PET-MAD (57 atoms): 11 s on 8 vCPUs (AMD EPYC).", "r²SCAN+rVV10 relaxation of a capacitor in VASP, with steps from PET-MAD, 2 runs (57 atoms): 585 to 1,266 s each on 32 vCPUs (AMD EPYC, Intel Xeon).", "r²SCAN+rVV10 single point of a capacitor in VASP, with Bader charges by critic2, 2 runs (57 atoms): 310 to 336 s each on 32 vCPUs (AMD EPYC).", "PBEsol, LDA, RPBE single points of a capacitor in VASP (57 atoms): 330 s on 32 vCPUs (AMD EPYC).", "PBEsol single point of a capacitor in VASP (57 atoms): 146 s on 32 vCPUs (AMD EPYC).", "r²SCAN+rVV10 single point of a capacitor with spin in VASP (57 atoms): 568 s on 32 vCPUs (Intel Xeon).", "TASK single point of a capacitor in VASP (57 atoms): 403 s on 32 vCPUs (Intel Xeon).", "r²SCAN+rVV10 band edges and Berry phase of a crystal that repeats the film's middle in VASP (5 atoms): 98 s on 32 vCPUs (Intel Xeon)."]}